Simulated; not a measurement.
{"material": "amorphous In₄₁Zn₃₁Ga₂₈ oxide", "family": "amorphous oxide semiconductors", "design": {"base": "In", "second": "Ga", "second_percent": 28, "third": "Zn", "third_percent": 31, "fourth": null, "fourth_percent": 0}, "nominal_atomic_percent": {"Ga": 11.94, "In": 17.48, "O": 57.36, "Zn": 13.22}, "method": "One cell of this glass, which learned potentials quenched from the melt and DFT then relaxed. One cell's values scatter about the glass's. Springs kept the hot anions from pairing. So fast a quench leaves more disorder than a real glass has, and the composition may really crystallise or unmix. VASP then calculated the cells in r²SCAN+rVV10 at one k-point, without spin. A cell counts as relaxed if no force is over 0.15 eV/Å. A learned potential proposes how the ions follow a strain or a field, and directions in which it slides are pinned. That can leave one cell's modulus a fifth too high. The moduli are Voigt's averages, an upper bound. Neighbours are counted within 1.32 times the cation's usual distance to its three nearest anions, and their means are over the cations. The mean bond length averages each kind of bond's median. The formation energy is from the elements' crystals and molecules, whose runs had their own cutoff and k-meshes, with no correction. The electrons' responses are plain r²SCAN's. ε∞ is from our DFT code, by perturbation theory on a 3×3×3 mesh, with the cells as VASP had relaxed them. The ions' part of κ is VASP's, with Born charges from a finite field at one k-point. The spectrum is VASP's, of independent electrons on a 3×3×3 mesh, with the empty bands raised by HSE06's shift. Tauc's line is fitted where α is 30,000 to 200,000 per cm, and no gap is given where it ends well below the cells' lowest transitions. The index is at 633 nm, from our DFT code's ε∞, with that spectrum's dispersion.", "check_against_measurements": {"summary": "Against measurements on dense films and bulk glasses of oxides and oxynitrides, this method's mean error, and its root-mean-square error in a change, were: density 1% low and 5% (45 cases); Young's modulus 18% low and 21% (29 cases); index 1% high and 3% (34 cases); dielectric constant κ 3% low and 37% (76 cases); Tauc gap 13% low and 23% (31 cases, and 1 with no value). Over amorphous materials of all sorts, they were 1% high and 2% for 50 bond lengths, and 1% high and 13% for 53 coordination numbers. No formation energy or thermal conductivity was compared. Those cases had ε∞ from VASP's finite field at one k-point, so the index and κ with our DFT code's ε∞ haven't been compared with measurements.", "properties": {"density": {"bar": "met", "least_change_taken_as_resolved": "12%"}, "Young's modulus": {"bar": "missed, with an error in a change of 21% (23% among films), against a bar of 11% and 64% for predicting no change", "least_change_taken_as_resolved": "26%"}, "refractive index": {"bar": "missed, with an error in a change of 4.1% among films, against a bar of 3.5% and 19% for predicting no change", "least_change_taken_as_resolved": "7%"}, "dielectric constant κ": {"bar": "missed, with an error in a change of 37% (45% among films), against a bar of 15% and 90% for predicting no change", "least_change_taken_as_resolved": "57%"}, "mean bond length": {"bar": "missed, with an error in a change of 2.7% among films, against a bar of 2% and 22% for predicting no change", "least_change_taken_as_resolved": "4%"}, "mean coordination number": {"bar": "missed, with an error in a change of 13% (15% among films), against a bar of 10% and 69% for predicting no change", "least_change_taken_as_resolved": "17%"}}}, "atoms_in_the_cell": {"Ga": 12, "In": 16, "O": 55, "Zn": 13}, "density_g_per_cm3": 5.952, "youngs_modulus_gpa": 82.72, "mean_coordination": 4.78, "mean_bond_length_angstrom": 2.03, "formation_energy_ev_per_atom": -1.771, "static_dielectric_constant": 17.296, "refractive_index": 2.075, "bulk_modulus_gpa": 92.44, "shear_modulus_gpa": 30.618, "electronic_dielectric_constant": 4.084, "hse06_gap_between_levels_at_gamma_ev": 2.337, "failures": [], "structure_from_the_learned_potential": {"cubic_cell_side_angstrom": 10.753, "positions_angstrom": {"Ga": [[7.764, 9.943, 4.989], [3.916, 7.653, 8.525], [4.088, 2.489, 4.901], [5.965, 2.469, 2.176], [8.54, 4.066, 7.058], [8.221, 2.104, 4.306], [2.772, 8.599, 5.284], [3.001, 5.663, 4.747], [7.987, 6.843, 5.95], [7.467, 3.818, 10.048], [1.844, 5.02, 1.242], [6.268, 4.622, 4.787]], "In": [[0.412, 7.208, 3.196], [2.054, 9.808, 0.971], [9.505, 4.938, 1.674], [0.676, 3.662, 3.943], [5.434, 10.529, 3.094], [0.511, 6.092, 6.731], [5.246, 9.884, 10.736], [9.087, 9.152, 0.816], [3.766, 7.469, 2.49], [2.365, 1.525, 9.227], [10.4, 1.9, 1.312], [7.052, 7.096, 10.397], [7.026, 7.411, 2.727], [7.542, 9.18, 8.12], [0.326, 7.284, 9.754], [10.519, 9.521, 6.507]], "O": [[3.141, 4.821, 0.017], [4.548, 1.812, 3.226], [1.456, 7.144, 5.13], [3.802, 10.114, 4.535], [9.707, 8.719, 2.786], [1.037, 0.441, 2.336], [9.504, 0.195, 5.164], [3.237, 0.018, 10.255], [2.811, 3.097, 8.089], [2.482, 5.635, 2.887], [2.181, 2.213, 4.817], [6.719, 10.372, 6.52], [4.791, 1.599, 6.333], [8.947, 3.374, 0.528], [7.295, 0.622, 3.826], [0.832, 5.383, 8.727], [3.908, 6.003, 7.767], [8.083, 2.428, 6.152], [7.135, 6.193, 4.427], [6.169, 3.59, 0.794], [8.828, 8.04, 9.687], [1.164, 0.236, 7.986], [6.136, 0.832, 1.263], [8.796, 4.494, 8.839], [1.655, 4.633, 5.612], [1.244, 9.772, 5.03], [9.793, 2.437, 3.404], [2.47, 7.981, 9.667], [9.321, 5.579, 6.263], [0.896, 3.561, 1.841], [6.999, 8.82, 1.006], [0.488, 7.992, 7.708], [8.817, 8.474, 5.691], [3.962, 7.255, 4.601], [5.336, 8.084, 9.568], [6.49, 10.537, 9.261], [6.506, 8.941, 3.978], [1.905, 8.338, 2.408], [6.944, 3.345, 3.602], [5.363, 6.51, 1.702], [10.486, 2.988, 7.172], [4.169, 9.447, 1.719], [6.957, 7.289, 7.407], [8.217, 6.456, 1.318], [3.525, 8.944, 7.079], [9.255, 10.503, 7.966], [9.134, 0.466, 0.368], [10.24, 5.402, 3.54], [4.413, 4.344, 4.797], [0.401, 6.181, 0.86], [6.286, 5.306, 9.688], [7.159, 2.336, 8.999], [0.307, 9.336, 10.608], [6.738, 4.551, 6.575], [0.493, 2.049, 10.065]], "Zn": [[9.545, 1.344, 6.896], [2.245, 0.446, 3.979], [4.971, 5.029, 0.494], [7.395, 1.048, 10.432], [2.771, 4.868, 8.859], [1.604, 2.875, 6.639], [10.407, 0.197, 9.486], [10.531, 3.659, 9.125], [4.776, 10.368, 6.271], [5.822, 5.684, 7.804], [2.002, 9.371, 8.41], [6.476, 1.633, 7.343], [10.518, 10.296, 3.605]]}}, "structure_relaxed_by_dft": {"cubic_cell_side_angstrom": 10.71, "positions_angstrom": {"Ga": [[7.726, 9.888, 4.944], [3.885, 7.628, 8.472], [4.069, 2.479, 4.897], [5.978, 2.436, 2.175], [8.531, 4.047, 7.058], [8.224, 2.059, 4.301], [2.753, 8.575, 5.262], [3.009, 5.64, 4.768], [7.955, 6.799, 5.925], [7.438, 3.815, 10.014], [1.844, 5.0, 1.24], [6.273, 4.592, 4.75]], "In": [[0.382, 7.181, 3.199], [2.052, 9.737, 0.964], [9.45, 4.906, 1.684], [0.7, 3.664, 3.938], [5.395, 10.476, 3.067], [0.521, 6.079, 6.725], [5.221, 9.843, 10.672], [9.041, 9.116, 0.798], [3.755, 7.427, 2.5], [2.385, 1.549, 9.207], [10.381, 1.885, 1.325], [7.029, 7.045, 10.303], [7.012, 7.382, 2.688], [7.499, 9.146, 8.074], [0.309, 7.258, 9.724], [10.491, 9.501, 6.491]], "O": [[3.125, 4.77, 10.707], [4.535, 1.812, 3.217], [1.443, 7.126, 5.12], [3.783, 10.079, 4.506], [9.617, 8.677, 2.778], [1.037, 0.422, 2.308], [9.444, 0.221, 5.14], [3.217, 10.702, 10.182], [2.824, 3.091, 8.043], [2.484, 5.593, 2.9], [2.162, 2.206, 4.806], [6.69, 10.332, 6.472], [4.759, 1.592, 6.336], [8.933, 3.34, 0.522], [7.268, 0.608, 3.752], [0.821, 5.371, 8.721], [3.842, 5.995, 7.652], [8.026, 2.415, 6.133], [7.134, 6.167, 4.375], [6.166, 3.563, 0.787], [8.797, 8.008, 9.62], [1.17, 0.28, 7.937], [6.084, 0.812, 1.221], [8.759, 4.555, 8.838], [1.654, 4.613, 5.624], [1.218, 9.746, 4.992], [9.793, 2.415, 3.398], [2.467, 7.93, 9.67], [9.305, 5.559, 6.242], [0.922, 3.529, 1.847], [6.963, 8.781, 0.973], [0.507, 7.982, 7.695], [8.795, 8.44, 5.676], [3.969, 7.236, 4.605], [5.322, 8.058, 9.5], [6.437, 10.532, 9.178], [6.452, 8.883, 3.955], [1.886, 8.293, 2.419], [6.97, 3.328, 3.569], [5.342, 6.475, 1.688], [10.409, 2.992, 7.184], [4.141, 9.394, 1.698], [6.91, 7.258, 7.375], [8.179, 6.415, 1.266], [3.487, 8.931, 7.061], [9.217, 10.45, 7.956], [9.1, 0.468, 0.385], [10.184, 5.37, 3.544], [4.417, 4.326, 4.784], [0.393, 6.164, 0.878], [6.207, 5.271, 9.624], [7.2, 2.338, 8.932], [0.304, 9.306, 10.564], [6.74, 4.563, 6.54], [0.518, 2.05, 10.045]], "Zn": [[9.465, 1.344, 6.915], [2.228, 0.453, 3.954], [4.943, 4.991, 0.494], [7.377, 1.047, 10.378], [2.756, 4.862, 8.803], [1.566, 2.835, 6.633], [10.376, 0.226, 9.454], [10.474, 3.666, 9.151], [4.743, 10.325, 6.254], [5.756, 5.649, 7.742], [1.993, 9.371, 8.44], [6.446, 1.594, 7.33], [10.461, 10.256, 3.584]]}}, "run_times": ["r²SCAN response to a field in our DFT code, 4 runs (96 to 103 atoms): 29 to 33 s each on one H100."]}